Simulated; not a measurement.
{"formula": "Ba2SrFe2O6", "space_group": "I4/mmm", "property": "effective masses", "method": {"name": "r²SCAN+U without spin–orbit coupling or phonons, as the bare bands' conductivity masses, averaged over each edge's carriers at 300 K", "program": "The DFT code and BoltzTraP2 26.3.1", "known_error": "We have no test on magnets, whose masses depend strongly on the functional and the U."}, "notes": ["A carrier's mass is the harmonic mean over directions.", "The distance to the next band is the least at one k-point, among the states within 0.1 eV of the edge.", "The moments are held in their order, which a real crystal may have lost at 300 K. Another order, even of nearly the same energy, can halve or double a heavy mass.", "Values are capped at 50 mₑ. A heavier mass is only rough, and the interpolation's noise can make it far too light.", "These masses can depend strongly on the U, and with the same U two codes differed by a quarter in one of our tests. Real carriers in such a crystal may hop as small polarons, which are left out.", "The remaining notes are on the crystal's structure and ground state.", "In our tests on oxides, the gap in r²SCAN with a U missed measured ones by 0.5 eV on average, and was about as often too wide as too narrow.", "r²SCAN+U can choose the wrong magnetic order, or give one to a crystal that really has none."], "structure": {"cell": {"a": 3.971, "c": 20.779}, "sites": [["Ba", "4e", 0, 0, 0.1789], ["Sr", "2a", 0, 0, 0], ["Fe", "4e", 0, 0, 0.4026], ["O", "4e", 0, 0, 0.3109], ["O", "8g", 0, 0.5, 0.0803]], "relaxed_in": "r²SCAN+U (U = 2.5 eV on Fe)", "starting_structure": "a calculated one from the Open Quantum Materials Database"}, "values": {"electron_mass_mₑ": 1.4, "electron_masses_by_direction_mₑ": {"in the ab plane": 1.2, "along c": 1.8}, "electron_density_of_states_mass_mₑ": 1.3, "effective_density_of_conduction_states_at_300_K_per_cm3": 3.8e+19, "distance_to_the_next_conduction_band_of_its_spin_eV": 0.29, "hole_mass_mₑ": 1.3, "hole_masses_by_direction_mₑ": {"in the ab plane": 0.85, "along c": "over 50"}, "hole_density_of_states_mass_mₑ": 6.2, "effective_density_of_valence_states_at_300_K_per_cm3": 3.9e+20, "distance_to_the_next_valence_band_of_its_spin_eV": 0.0}, "ground_state": {"method": "r²SCAN+U", "program": "dft", "energy_above_hull_meV_per_atom": 0, "magnetic_order": "antiferromagnetic"}, "notes_on_the_results": {"notes": ["Holes: 0.85 mₑ in the ab plane and 1500 along c, with a harmonic mean of 1.28. Their density-of-states mass, with all bands and valleys, is 6.18 mₑ. Two bands of one spin meet at the edge.", "The magnetic cell is twice as large as the crystal's primitive cell. That folds the bands, so the next band can be the same one, brought from another wavevector."]}, "run_times": {"this_property": ["r²SCAN+U single point with band energies, 6 runs (22 atoms, 128 k-points, spin-polarised): from 14 s (bands at 1 k-point) to 96 s (bands at 320 k-points) on 16 vCPUs (AMD EPYC), summing to 6.2 min.", "BoltzTraP2, band interpolation and Boltzmann transport (22 atoms, 16 bands, 479 irreducible k-points): 7 s on 4 vCPUs (AMD EPYC).", "Together these used 99 vCPU-minutes."]}}